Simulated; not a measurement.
{"formula": "Gd2Ni7", "space_group": "R-3m", "property": "plasma frequency and Fermi velocity", "method": {"name": "r²SCAN", "program": "The DFT code and BoltzTraP2 26.3.1", "known_error": "In our tests on 28 metals, its plasma frequencies missed the measured ones by 13% in the median and were mostly too high, most of all in the magnets Fe and FeSn, at 1.7 and 2.6 times the measured."}, "notes": ["BoltzTraP2 interpolated the bands from 728 irreducible k-points. The sums over the Fermi surface are at 300 K, without spin–orbit coupling. The plasma frequency is Drude's, unscreened. All electrons are taken to have one mean free path λ, which isn't calculated. Correlations that make electrons heavier are left out.", "These are the figures of the magnetic order that is given, and can change much with that order.", "The remaining notes are on the crystal's structure and ground state.", "r²SCAN can give a metal moments that are too large, or that the real one lacks, and can choose the wrong order."], "values": {"plasma_frequency_eV": 2.77, "rms_fermi_velocity_1e5_m_per_s": 2.29, "resistivity_times_mean_free_path_1e-16_ohm_m2": 17.0, "lowest_plasma_frequency_eV": 2.26, "highest_plasma_frequency_eV": 2.99, "resistivity_times_mean_free_path_along_best_axis_1e-16_ohm_m2": 15.1, "resistivity_times_mean_free_path_along_worst_axis_1e-16_ohm_m2": 22.7, "spin_polarisation_of_current_percent": -19}, "structure": {"cell": {"a": 4.909, "c": 36.001}, "sites": [["Gd", "6c", 0, 0, 0.3531], ["Gd", "6c", 0, 0, 0.4494], ["Ni", "3a", 0, 0, 0], ["Ni", "6c", 0, 0, 0.1121], ["Ni", "6c", 0, 0, 0.2216], ["Ni", "9d", 0.5, 0, 0.5], ["Ni", "18h", 0.1666, 0.8334, 0.7243]], "relaxed_in": "r²SCAN", "starting_structure": "a measured one from the Crystallography Open Database"}, "ground_state": {"method": "r²SCAN", "program": "dft", "energy_above_hull_meV_per_atom": 0, "magnetic_order": "ferrimagnetic"}, "notes_on_the_results": {"notes": ["The plasma frequency is 2.99 eV in the ab plane and 2.26 along c, with a root mean square of 2.77.", "The resistivity times λ is 15.1 × 10⁻¹⁶ Ω m² in the ab plane and 22.7 along c, with a harmonic mean of 17.0.", "The mean plasma frequency is 1.76 eV for the majority spin and 2.13 eV for the minority spin, which add in squares. In these sums the two spins have 0.58 and 0.19 states per eV and atom, with root-mean-square velocities of 1.69 and 3.55 × 10⁵ m/s. With one relaxation time, the current's spin polarisation is 19%, in favour of the minority spin."]}, "run_times": {"this_property": ["r²SCAN single point with band energies, 14 runs (18 atoms, 400 k-points, spin-polarised): from 2.0 min (bands at 104 k-points) to 4.7 min (bands at 182 k-points) on 16 vCPUs, summing to 49 min.", "BoltzTraP2, band interpolation and Boltzmann transport, 4 runs (18 atoms): from 8 s (24 bands, 48 irreducible k-points) to 11 s (26 bands, 728 irreducible k-points) on 4 vCPUs (AMD EPYC), summing to 35 s.", "Together these used 13 vCPU-hours."]}}